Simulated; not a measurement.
{"formula": "Sr(BrO3)2·H2O", "space_group": "C2/c", "property": "refractive index and optical absorption", "method": {"name": "r²SCAN by independent particles, moved to HSE06's gap, without excitons, local fields, phonons or spin–orbit coupling", "program": "dft", "known_error": "In our tests on 54 crystals with direct gaps over 1.2 eV, it missed the refractive index measured below the gap by 3% on average, while Abbe numbers were about a quarter too high, and absorption near the edge was often only half the measured."}, "notes": ["Local fields, which are strong in a molecule or a molecular ion, would lower the index most along its bonds, and can halve the birefringence.", "Coordinates of k are in the reciprocal axes of the conventional cell.", "The remaining notes are on the crystal's structure and ground state.", "The gap in r²SCAN is typically 20 to 30% too narrow, by our tests."], "values": {"refractive_index_at_long_wavelengths": 1.77, "electronic_permittivity": 3.13, "refractive_index_at_589_nm": 1.8, "refractive_index_at_589_nm_by_polarisation": {"along b": 1.75, "at 23° from a": 1.76, "at 66° from c": 1.88}, "birefringence_at_long_wavelengths": 0.124, "birefringence_at_589_nm": 0.133, "abbe_number": 41, "onset_of_direct_absorption_at_1_per_μm_eV": 6.02, "onset_above_band_gap_eV": 0.08, "onset_of_direct_absorption_at_10_per_μm_eV": 6.16, "direct_absorption_at_589_nm_per_μm": 0, "efficiency_of_an_ideal_solar_cell_0.5_μm_thick_by_direct_absorption_percent": 0.0}, "structure": {"cell": {"a": 12.748, "b": 7.612, "c": 8.877, "beta": 132.76}, "sites": [["Sr", "4e", 0, 0.1512, 0.25], ["H", "8f", 0.0331, 0.2511, 0.8645], ["Br", "8f", 0.1931, 0.4748, 0.6978], ["O", "4e", 0, 0.8224, 0.25], ["O", "8f", 0.0953, 0.3407, 0.1051], ["O", "8f", 0.1415, 0.0456, 0.6217], ["O", "8f", 0.1893, 0.4121, 0.5143]], "relaxed_in": "r²SCAN", "starting_structure": "a calculated one from the Materials Project"}, "ground_state": {"method": "r²SCAN", "program": "dft", "energy_above_hull_meV_per_atom": 89, "magnetic_order": "none"}, "notes_on_the_results": {"notes": ["Every transition is moved up by 1.20 eV, which makes the least direct gap 6.00 eV, as in HSE06. The band gap in HSE06 is 5.94 eV, and without phonons nothing is absorbed between the two.", "The transition across r²SCAN's least direct gap, at the zone-boundary point k = (0.5, 0.5, 0), is forbidden or nearly so: its Kane energy 2|p|²/m is under 0.01 eV. The first transition at that point whose mean Kane energy is 1 eV or more lies 1.05 eV higher.", "The polarisations' onsets lie close together: their spread, from where one reaches 1 per μm to where all do, is 0.07 eV.", "Up to 13 eV, the mean ε₂, smoothed, has peaks of 4.0 at 7.0 eV and 4.4 at 8.7 eV.", "The onsets share the error of HSE06's gap. In our tests on crystals other than halides to which it gave 4 to 6 eV, HSE06 missed 14 measured band gaps by 0.4 eV on average, nearly always too narrow, and 28 edges of absorption by as much, either way."]}, "run_times": {"this_property": ["HSE06 single point with band energies (24 atoms, 18 k-points, bands at 7 k-points): 27 s on 16 vCPUs (AMD EPYC).", "r²SCAN single point with independent-particle optics, 2 runs (24 atoms, 60 k-points): 27 s (1 k-point for the optics, 55 empty bands) and 7.9 min (80 empty bands) on 4 vCPUs (AMD EPYC).", "Together these used 40 vCPU-minutes."]}}